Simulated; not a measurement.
{"formula": "SiO2", "space_group": "P2/c", "property": "elastic stiffness", "method": {"name": "r²SCAN, from the stresses under small strains with the atoms relaxed, at 0 K", "program": "dft", "known_error": "In our tests of r²SCAN on semiconductors and insulators without moments, the bulk modulus was typically 6% from the measured one (167 crystals), and the shear modulus 4%, mostly too high (57)."}, "notes": ["The remaining notes are on the crystal's structure and ground state.", "The gap in r²SCAN is typically 20 to 30% too narrow, by our tests."], "caution": "Some of these results are doubtful; see the notes after them.", "values": {"bulk_modulus_GPa": null, "shear_modulus_GPa": null, "young_modulus_GPa": null, "poisson_ratio": null, "elastically_stable": null, "elastic_constants_GPa": null, "density_g_per_cm3": 1.76}, "measured": ["Measured on SiO2 (low-tridymite): density 2.26 g/cm³ (298 K).", "Measured on SiO2 (phase not stated): density 2.65 g/cm³ (crystalline)."], "structure": {"cell": {"a": 7.399, "b": 8.769, "c": 17.289, "beta": 114.19}, "sites": [["Si", "2e", 0, 0.4953, 0.25], ["Si", "4g", 0.0656, 0.1747, 0.0089], ["Si", "4g", 0.2715, 0.3449, 0.92], ["Si", "4g", 0.2898, 0.3501, 0.1793], ["Si", "4g", 0.31, 0.3973, 0.5561], ["O", "2a", 0, 0, 0], ["O", "2f", 0.5, 0.2911, 0.25], ["O", "4g", 0.1281, 0.3908, 0.8251], ["O", "4g", 0.1286, 0.2807, 0.5291], ["O", "4g", 0.1397, 0.385, 0.2234], ["O", "4g", 0.1926, 0.1981, 0.9528], ["O", "4g", 0.1968, 0.2205, 0.107], ["O", "4g", 0.2762, 0.4886, 0.9788], ["O", "4g", 0.3259, 0.4934, 0.6381], ["O", "4g", 0.4875, 0.3049, 0.9235]], "relaxed_in": "r²SCAN", "starting_structure": "a calculated one from the Materials Project"}, "ground_state": {"method": "r²SCAN", "program": "dft", "energy_above_hull_meV_per_atom": 28, "magnetic_order": "none"}, "notes_on_the_results": {"notes": ["A strain of about 1% moves atoms by up to 0.16 Å, too far for the stresses to be taken as linear in it, so there are no reliable elastic constants. The crystal is very soft along that motion, or unstable. Atoms of the site O7, counting that element's sites in the structure's order, move furthest, one of them roughly along a, under the strain ε₅ = −1.5%, ε₆ = +1.5% (x along a and y in the plane of a and b).", "A linear fit to the stresses all the same gives, in GPa, C₁₁ = 123, C₁₂ = 26.2, C₁₃ = 28.6, C₂₂ = 76.8, C₂₃ = 15.1, C₃₃ = 95.6, C₄₄ = 8.0, C₅₅ = 35.3, C₆₆ = 20.0, C₁₅ = 1.0, C₂₅ = 9.2, C₃₅ = 14.4, C₄₆ = −2.2 (atoms relaxed under strains of about 1%, x along a and y in the plane of a and b). Hill's mean of those gives a bulk modulus of 45.7 GPa and a shear modulus of 23.2 GPa. These numbers may be far off, and don't count as results.", "The remaining notes are on the crystal's structure and ground state.", "The crystal lies 28 meV per atom above another structure of this formula, a measured one (COD 9005017) in space group P3_221."]}, "run_times": {"this_property": ["r²SCAN relaxation in a fixed cell for the elastic constants, 8 runs (54 atoms, 24 k-points): from 49 s (4 steps) to 8.5 min (17 steps) on 16 vCPUs, summing to 21 min."]}}